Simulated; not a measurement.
{"formula": "Sr2MoO5", "space_group": "C2/m", "property": "point defect", "of": {"defect": "Sr vacancy", "site": ["Sr", "4i", 0.015, 0, 0.7727]}, "method": {"name": "r²SCAN supercell at one k-point, searched from several starting structures in PBEsol, corrected for its size, and set against HSE06's band edges", "program": "VASP 6.6.1, with our DFT code for the band edges and the permittivity, and pydefect 0.10.1 for the correction"}, "notes": ["The remaining notes are on the crystal's structure and ground state.", "The gap in r²SCAN is typically 20 to 30% too narrow, by our tests."], "caution": "Some of these results are doubtful; see the notes after them.", "values": {"stable_charges": null, "transition_levels": null, "formation_energy_with_fermi_level_at_valence_band_top_eV": null, "formation_energy_with_fermi_level_in_mid_gap_eV": null}, "structure": {"cell": {"a": 12.804, "b": 6.068, "c": 7.464, "beta": 108.53}, "sites": [["Sr", "4i", 0.015, 0, 0.7727], ["Sr", "4i", 0.3548, 0, 0.9029], ["Mo", "4i", 0.3154, 0, 0.3677], ["O", "4g", 0, 0.2458, 0], ["O", "4i", 0.1859, 0, 0.4019], ["O", "4i", 0.4146, 0, 0.5932], ["O", "8j", 0.1757, 0.2664, 0.7727]], "relaxed_in": "r²SCAN", "starting_structure": "a calculated one from the Open Quantum Materials Database"}, "ground_state": {"method": "r²SCAN", "program": "our DFT code", "energy_above_hull_meV_per_atom": 93, "magnetic_order": "none"}, "notes_on_the_results": {"notes": ["Charges from +2 to −2 were calculated, in a supercell of 64 atoms whose images lie 9.6 Å apart. There, at one mean-value k-point, away from Γ, VASP relaxed 19 defect structures with PBEsol, and then, with r²SCAN, the best at each charge that the defect held. A relaxation stops, often at its first step in the second functional, once it is predicted to gain under 4 meV more in the first or 8 meV in the second, and that gain is counted. One that runs out of steps may have up to 50 meV left. The size correction (after Kumagai and Oba) uses a static permittivity of 6.3 to 13.0 by axis. Of two sites it is on the one that is lowest at a charge of −2, by 0.00 eV in PBEsol. Its other charges were started only there, and on another site its levels may differ.", "The band edges are HSE06's, by our DFT code, 3.7 eV apart. Aligned by the mean electrostatic potential, HSE06's valence-band top lies 0.68 eV below r²SCAN's, and its conduction-band bottom 0.39 eV above r²SCAN's, whose gap is 2.63 eV with the supercell's settings. Unless it is said below, a deep level stays put while those edges move, so its depth changes by that edge's shift.", "The defect's levels aren't settled, since at a charge of 0 the whole cell rearranged. Started from the same rearrangement, the perfect supercell gains nothing that matters in PBEsol, so the rearrangement is the defect's own, and reaches too far for this cell.", "The study goes on without counting those runs of the defect, so none of the numbers below is settled. As the Fermi level rises through the gap, the defect's charge goes from 0 to −1, then −2. (0/−1) isn't settled: at a charge of 0, a state that holds its hole may be missing. (−1/−2) lies 1.98 eV above the valence-band top and 1.73 eV below the conduction-band bottom. It isn't known whether the defect can turn positive.", "At a charge of −2, its 5 nearest O (at first 2.31 to 2.62 Å away) move about 0.25 Å outwards. At a charge of −1, with one unpaired electron and 88% of the atoms' spin on two O, its 5 nearest O (at first 2.31 to 2.62 Å away) move by up to 0.3 Å outwards.", "Formation energy, not settled: 2.32 eV with the Fermi level in mid-gap (3.92 eV or less at the valence-band top and −1.26 eV at the conduction-band bottom), under the conditions of growth that favour the defect most, with a chemical potential, counted from the element at 0 K, of −4.95 eV for Sr, in equilibrium with O₂ gas at 1000 K and 1 bar, solid Sr₃MoO₆ (structure by analogy) and solid SrMoO₄ from the Materials Project. Under the conditions that favour it least, it costs 2.34 eV more. Where the energy is below zero, the defect would form until it had moved the Fermi level. These energies put the crystal 93 meV per atom above its competing phases of other formulas, so it is taken as level with them, which narrows the chemical potentials' range or fixes them.", "At a charge of −2 the defect can capture a hole from the valence-band top, which frees 1.98 eV. Its luminescence isn't settled, since its levels aren't, so these numbers are only for information. The atoms then move, by 3.7 amu^½ Å in mass-weighted distance, and give 0.85 eV to phonons, so the emission peaks at 1.13 eV. Of that relaxation, 0.35 eV is the correction for the cell's size, mostly for the ions' polarisation beyond it. The motion and its forces are only those within the cell. By the forces that set off that motion, the phonons' mean energy is 32 meV, and so the Huang–Rhys factor is 27. That makes the band 0.38 eV wide at half its height in the cold, and 0.52 eV at 300 K. The two states' parabolas cross 0.38 eV up, which is the classical barrier to capture without light. Any error in HSE06's gap passes into these energies.", "At a charge of +2 and 0 at least one starting structure didn't settle, or rearranged the whole cell, and is left out. At a charge of 0 or above, the vacancy's holes can bond the anions around it in many ways. So further starting structures brought those anions together, or moved one towards the empty site. The most promising new structures, if any, were also relaxed in r²SCAN, and count where it finds them clearly lower. A still lower one isn't ruled out.", "These further numbers aren't settled. Another state at a charge of 0 isn't counted, since the whole cell rearranged. If it is counted, then by r²SCAN's own states, at 0, −1 and −2, (0/−1) lies 1.78 eV above the valence-band top."], "on_the_method": {"known_error": "This sort of defect wasn't checked systematically, but donors' levels deeper than 0.1 eV were 0.4 eV from measured ones on average, and anion vacancies' 0.6 eV; formation energies were 0.5 eV off for Schottky and Frenkel pairs, nearly all in halides, and a like calculation of neutral oxygen vacancies was 0.8 eV off."}}, "run_times": {"this_property": ["Our DFT code, r²SCAN single point (16 atoms, 36 k-points): 10 s on 4 vCPUs (AMD EPYC).", "Our DFT code, HSE06 single point with band energies (16 atoms, 36 k-points, bands at 2 k-points): 72 s on 16 vCPUs (AMD EPYC).", "Our DFT code, r²SCAN single point with band energies (16 atoms, 75 k-points, bands at 4 k-points): 14 s on 4 vCPUs (AMD EPYC).", "Our DFT code, r²SCAN DFPT Γ-point phonons, permittivity and Born charges with their ground state (16 atoms, 60 k-points, further k-points of its own for the field's response): 43 s on 16 vCPUs (AMD EPYC).", "pydefect, finite-size charge corrections, 12 runs: 2 to 4 s each on 4 vCPUs (AMD EPYC), summing to 36 s.", "Its runs, timed or not, include those on the perfect crystal, and any on an element, but not those behind its hull of competing phases."]}}